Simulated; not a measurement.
{"step": "Al(C2H5)3* → Al(C2H5)2* + C2H5*", "face": "CoAl(110)", "about": "Part of a network of reactions for the thermal atomic layer deposition of CoAl on itself. The slab was cut from the crystal at rev-vdW-DF2's lattice (a = 2.839 Å), and is 6.2 Å thick, with its lowest 50% of atoms held and Al and Co outermost. It's the face that NiAl and RhAl have lowest in rev-vdW-DF2, and its surface energy is 5% above that of CoAl's own lowest, (210), at the middle of the film's range of chemical potentials. In rev-vdW-DF2's tests of this slab with Cl, CO and an adatom, a finer k-mesh than the energies' moved an energy of adsorption by up to 0.02 eV (0.8%), a wider cell (where the site was the same) by 0.006 eV (0.3%), and more held layers by 0.04 eV (1.9%), where the percentages are of those energies' mean size. The clean slab has no moment in rev-vdW-DF2, but r²SCAN+rVV10 has a magnetic state that is 41 meV an atom lower, which isn't used.", "method": "Plane-wave PAW DFT in our DFT code. rev-vdW-DF2 made the structures and vibrations, from starts that learned potentials proposed, and r²SCAN+rVV10, optB88-vdW and RPBE are single points on those structures. optB88-vdW is close kin to rev-vdW-DF2, so their agreement shows little, and RPBE has no dispersion, so it binds large fragments too weakly. A star marks what is adsorbed. Each fragment is alone in its cell on a clean face, where a film that grows is crowded and rough. Energies are electronic, with no zero-point energy unless they say so. The slab is Al32Co32, with its lowest 32 atoms held, in a cell of 0.91 nm² by 25 Å, with a dipole correction. Its k-mesh is 2×2 shifted for structures and 3×3 shifted for energies, which are extrapolated from a Gaussian smearing of 0.2 eV. Each energy had a search for lower electronic states. rev-vdW-DF2's also tested for a magnet, and the other methods have spin only where it found one. Wavenumbers are with the slab held still, so by the reduced mass the stretch of a bond to one of its atoms is too low, by up to about half where that atom is much the lighter. Reactants and products are each at their lowest found, and apart, from runs that aren't among those timed here. For a metal complex that any cycle doses, a whole silane, H2, O2, O3 and N2O, that is only among the forms in which it lands from the gas. Free molecules and solids were relaxed in rev-vdW-DF2 too, in cells and meshes of their own, and each method has one cutoff for them and the slab. Atoms count as bonded within 1.22 times the sum of their covalent radii plus 0.1 Å, and hollows of different stacking aren't told apart.", "search": "The learned potential PET-MAD began 18 scans and 40 guesses with the bonds half made, and refined the lowest, which it also tried at 24 other places. Another learned potential climbed from 32 copies of the lowest tops. DFT tried 4 of the lowest paths, and a lower one may exist. Moves between sites and conformers are taken to be faster than the step. One calculator jumped between all these structures, which is the likely cause of any warning on its trajectory's energy.", "known_errors": ["Against 15 barriers of small molecules on Ru, Rh, Ir and NiAl, derived from measurements (three are those of functionals that match molecular beams, one of them RPBE), the mean absolute error was 0.41 eV (46% of the mean size) in rev-vdW-DF2, 0.50 (55%) in r²SCAN+rVV10, 0.35 (39%) in optB88-vdW and 0.16 (18%) in RPBE. On average rev-vdW-DF2 put the 7 from the gas 0.56 eV (77%) too low, the 5 splittings on the surface 0.29 eV (31%) too low and the 3 recombinations 0.28 eV (22%) too high. In rev-vdW-DF2, 29 differences between them of over 0.2 eV (0.87 on average) were 58% off, and 86% had the right sign. So rev-vdW-DF2 missed our pass mark (0.2 eV and 25%, with differences under 50% off and 85% right in sign). RPBE met it. Trends between faces are barely tested. No measured case had a halogen, a precursor or a large ligand, or was on Mo or a silicide.", "In all 26 whole reactions that were checked against tabulated enthalpies (of metal halides, carbonyls and RuO₄), all four methods put the way from the gaseous precursor to the film too far uphill, by a mean 1.6 to 1.9 eV a molecule (47% to 57% of the mean size). Their spread doesn't show this error, and how it's shared among the steps is unknown.", "A random 162 steps were searched again on PET-MAD alone, about three times as hard and from another seed. In rev-vdW-DF2 its top was over 0.1 eV lower (about 14% of a typical barrier) in 24, and that much higher in 11. Only 10 of the lower ones were converged saddles that lead to the products, and those were at most 0.5 eV lower.", "As a test of the program alone, VASP made r²SCAN+rVV10 single points on the same structures for 1099 steps of smaller fragments without spin. Its barriers differed from our DFT code's by a mean 0.004 eV (0.6% of their mean size), and by at most 0.03."], "outcome": "On the lowest proposed path DFT found no saddle, and its start relaxed straight to the products. The top is no stationary point: DFT relaxed it with its reacting coordinates held where PET-MAD's path was highest, and with springs on any other bond within the adsorbate that was about to part. Its distances from the slab were held too, as a first relaxation slid away from that point or was otherwise unsound.", "top_above_the_reactants_eV": {"rev-vdW-DF2": 0.0, "r²SCAN+rVV10": -0.11, "optB88-vdW": 0.05, "RPBE": 0.28, "range": "0.39 eV, 355% of their mean size (0.16 eV without RPBE)"}, "top_above_the_free_molecule_eV": {"rev-vdW-DF2": -1.69, "r²SCAN+rVV10": -2.0, "optB88-vdW": -1.63, "RPBE": 0.03, "range": "2.03 eV, 152% of their mean size (0.37 eV without RPBE)", "signs": "too near zero to tell"}, "reaction_energy_eV": {"rev-vdW-DF2": -0.58, "r²SCAN+rVV10": -0.84, "optB88-vdW": -0.42, "RPBE": -0.45, "range": "0.42 eV, 73% of their mean size (0.42 eV without RPBE)", "signs": "agree"}, "rates": {"about": "By transition-state theory, at kT/h over the highest in free energy of the top and the two sides, with no tunnelling, diffusion or count of equivalent paths. Where two fragments meet, a constant is per site, and is to be multiplied by both coverages. The adsorbate's atoms vibrate harmonically on a rigid slab, with imaginary modes and those under 50 cm⁻¹ raised to that, which understates the entropy of what is loosely bound.", "°C": [200, 300, 400], "forward": {"rev-vdW-DF2_zero_point_change_to_the_top_eV": -0.08, "rev-vdW-DF2_prefactor_over_the_top_at_300_°C_per_s": "1.4e+12", "log10_rate_constant_per_s": {"rev-vdW-DF2": [13.0, 12.8, 12.7], "r²SCAN+rVV10": [13.0, 13.1, 13.1], "optB88-vdW": [12.4, 12.4, 12.4], "RPBE": [10.0, 10.4, 10.7], "range": [3.0, 2.7, 2.4], "range_without_RPBE": [0.6, 0.7, 0.7]}}, "backward": {"rev-vdW-DF2_zero_point_change_to_the_top_eV": -0.03, "rev-vdW-DF2_prefactor_over_the_top_at_300_°C_per_s": "3.8e+12", "log10_rate_constant_per_s": {"rev-vdW-DF2": [6.7, 7.7, 8.4], "r²SCAN+rVV10": [4.0, 5.7, 7.0], "optB88-vdW": [7.9, 8.7, 9.3], "RPBE": [5.2, 6.5, 7.4], "range": [3.9, 3.0, 2.3], "range_without_RPBE": [3.9, 3.0, 2.3]}}, "from_the_gas": {"about": "Of an ideal gas that is trapped at every collision, and then either leaves or takes this step, on 15 sites a nm².", "collisions_per_site_and_s_at_10_Pa": [7600.0, 6900.0, 6300.0], "log10_chance_per_collision": {"rev-vdW-DF2": [0.0, 0.0, 0.0], "r²SCAN+rVV10": [0.0, 0.0, 0.0], "optB88-vdW": [0.0, 0.0, 0.0], "RPBE": [-6.4, -6.3, -6.3], "range": [6.4, 6.3, 6.3], "range_without_RPBE": [0.0, 0.0, 0.0]}}}, "in_rev-vdW-DF2": {"apart": {"Al(C2H5)3*": "Al to 2 Al and 2 Co; C to 1 Co", "Al(C2H5)2*": "Al to 2 Al and 2 Co; C to 1 Co", "C2H5*": "C to 1 Al and 2 Co"}, "along_the_path": {"top": {"eV_against_the_top_on_the_structures_mesh": 0.0, "parting_Al1–C2_Å": 2.85, "bonded": "Al to 2 Al and 2 Co; C to 1 Co"}, "after": {"eV_against_the_top_on_the_structures_mesh": -0.1, "parting_Al1–C2_Å": 3.05, "bonded": "Al to 2 Al and 1 Co; C to 1 Co; H to 1 Co"}}, "at_the_top": {"bonds_to_the_slab_Å": {"Al1–Co(s)": [2.35, 2.89], "Al1–Al(s)": [2.78, 3.15], "C2–Co(s)": [2.08]}, "own_bonds_Å": {"C2–C5": 1.53, "Al1–C9": 2.05, "C9–C12": 1.53, "Al1–C16": 2.0, "C16–C19": 1.53}, "bader_charge_e": 0.09, "bader_charges_e": {"Al1": 1.99, "C2": -0.28, "C5": 0.0, "C9": -0.64, "C12": 0.02, "C16": -0.63, "C19": 0.02}, "work_function_eV": {"clean": 5.0, "with_it": 4.33}, "d_band_centre_of_the_bonded_atoms_when_clean_eV": -0.72, "largest_move_of_a_slab_atom_Å": 0.23, "wavenumbers_cm-1": "19i 47 58 63 79 92 101 117 125 151 157 196 224 238 242 251 300 351 395 491 533 570 579 600 850 886 894 915 928 958 980 984 999 1125 1149 1186 1189 1199 1209 1304 1307 1337 1353 1378 1381 1388 1391 1418 1420 1444 1452 2521 2578 2770 2785 2879 2885 2887 2891 2918 2920 2925 2936 2955 2972 2979", "structure_Å": "Al1 0.00 0.00 2.01; C2 2.23 1.78 1.91; H3 1.61 1.26 2.68; H4 3.20 1.27 2.11; C5 2.37 3.22 2.40; H6 2.91 3.28 3.37; H7 3.02 3.88 1.73; H8 1.41 3.73 2.52; C9 -1.24 1.35 2.91; H10 -1.00 2.40 2.63; H11 -0.93 1.25 3.97; C12 -2.75 1.14 2.84; H13 -3.32 1.85 3.47; H14 -3.15 1.31 1.80; H15 -3.06 0.12 3.12; C16 0.85 -1.11 3.44; H17 0.87 -0.47 4.34; H18 0.10 -1.90 3.64; C19 2.22 -1.75 3.23; H20 2.23 -2.46 2.38; H21 2.55 -2.33 4.11; H22 3.01 -1.01 3.03; Al(s) -1.07 1.49 -0.08; Al(s) 2.20 -0.87 -0.06; Co(s) 1.43 1.52 0.01; Co(s) -0.27 -0.86 -0.16"}}, "notes": ["In r²SCAN+rVV10 the top lies below the reactants or the products, so the barrier is only the rise to the higher of those."], "run_times": ["a search for a fragment's poses with the learned potential PET-MAD (86 atoms): 1,463 s on 16 vCPUs (AMD EPYC).", "a search for a step's saddles with the learned potential PET-MAD (86 atoms): 1,149 s on 16 vCPUs (AMD EPYC).", "rev-vdW-DF2 search for a saddle and its ends in our DFT code, with the learned potential PET-MAD choosing the steps, 3 runs (86 atoms): 281 to 717 s each on 16 vCPUs (AMD EPYC).", "rev-vdW-DF2 relaxation of a slab in our DFT code (64 atoms): 17 s on 16 vCPUs (AMD EPYC).", "rev-vdW-DF2 single point on a slab in our DFT code, with a search for lower electronic states, 3 runs (64 to 86 atoms): 11 to 390 s each on 16 vCPUs (AMD EPYC, Intel Xeon).", "r²SCAN+rVV10 single point on a slab in our DFT code, with a search for lower electronic states, 2 runs (64 to 86 atoms): 66 to 115 s each on 16 vCPUs (AMD EPYC).", "optB88-vdW single point on a slab in our DFT code, with a search for lower electronic states, 2 runs (64 to 86 atoms): 23 to 43 s each on 16 vCPUs (AMD EPYC).", "RPBE single point on a slab in our DFT code, with a search for lower electronic states, 2 runs (64 to 86 atoms): 18 to 30 s each on 16 vCPUs (AMD EPYC).", "searches for saddles and their ends with a learned potential, and not DFT (86 atoms): 12 s on one shared H100.", "rev-vdW-DF2 relaxation of a held top in our DFT code, with the learned potential PET-MAD choosing the steps (86 atoms): 85 s on 16 vCPUs (Intel Xeon).", "rev-vdW-DF2 force constants of an adsorbate by finite differences in our DFT code, 4 runs (86 atoms): 245 to 468 s each on 16 vCPUs (AMD EPYC)."]}